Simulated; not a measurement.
{"formula": "MgV2O6", "space_group": "Pbcn", "property": "Seebeck coefficient against doping and temperature", "of": {"carriers": "holes"}, "method": {"name": "Boltzmann equation at a constant relaxation time, on HSE06's bands with spin–orbit coupling, as our own script fitted them to its levels and r²SCAN's", "program": "The DFT code and BoltzTraP2 26.3.1", "known_error": "In our only tests with gaps over 1 eV in r²SCAN, on three oxides and TiCoSb, whose gaps reach 2.2 eV, it fell short of all 14 measured coefficients, typically by a third. Our checks add no k-points between the lines that a note describes, so a value can occasionally be off by several times what they show, above all where many bands cross near an edge, as in a supercell."}, "notes": ["Each mass is that of one parabolic band with as many holes and the same conductivity or Seebeck coefficient.", "The values without an axis are for grains of all orientations side by side.", "While one sign of carrier conducts, the coefficient depends on how the relaxation time changes with energy, and not on its length. The second set of values has scattering in proportion to the density of states, which in doped crystals missed measurements by more, nearly always falling short, and sometimes had the wrong sign.", "Doping only moves the Fermi level in the static crystal's bands, which is crude at 10²¹ per cm³. Phonon drag and polarons are left out, and whether the crystal can be so doped or so heated isn't calculated.", "The remaining notes are on the crystal's structure and ground state.", "A real form can lie above another if it is made at high pressure or temperature. DFT can also misrank two forms, as r²SCAN puts rutile above anatase, and hcp Co above bcc.", "In our tests on thirteen oxides of pentavalent V, the gap in r²SCAN was from 13% narrower than the measured one to 30% wider, and more often wider."], "caution": "Some of these results are doubtful; see the notes after them.", "values": {"net_doping_per_cm3": [1e+18, 1e+19, 1e+20, 1e+21], "seebeck_coefficient_microvolt_per_K": {"300 K": [643, 445, 251, 101], "600 K": [743, 545, 348, 166], "900 K": [795, 597, 399, 207]}, "seebeck_coefficient_with_scattering_by_density_of_states_microvolt_per_K": {"300 K": [591, 393, 196, 33], "600 K": [674, 476, 279, 98], "900 K": [730, 532, 334, 145]}, "seebeck_coefficient_by_axis_microvolt_per_K": {"a": {"300 K": [625, 426, 231, null], "600 K": [null, null, null, null], "900 K": [null, null, null, null]}, "b": {"300 K": [680, 482, 286, 113], "600 K": [756, 558, 360, 166], "900 K": [797, 599, 400, 205]}, "c": {"300 K": [650, 453, 260, 115], "600 K": [758, 560, 363, 181], "900 K": [808, 609, 412, 219]}}, "conductivity_over_relaxation_time_1e18_per_ohm_m_s": {"300 K": [0.011, 0.1, 1.0, 8.2], "600 K": [0.0078, 0.078, 0.76, 6.6], "900 K": [0.0059, 0.058, 0.58, 5.2]}, "conductivity_over_relaxation_time_by_axis_1e18_per_ohm_m_s": {"a": {"300 K": [0.014, 0.14, 1.3, null], "600 K": [null, null, null, null], "900 K": [null, null, null, null]}, "b": {"300 K": [0.0042, 0.042, 0.43, 4.5], "600 K": [0.0038, 0.038, 0.38, 3.5], "900 K": [0.003, 0.03, 0.29, 2.7]}, "c": {"300 K": [0.013, 0.13, 1.3, 12], "600 K": [0.011, 0.11, 1.1, 9.9], "900 K": [0.0088, 0.088, 0.88, 8.2]}}, "fermi_level_below_the_valence_band_top_eV": {"300 K": [-0.13, -0.07, -0.01, 0.09], "600 K": [-0.33, -0.21, -0.09, 0.05], "900 K": [-0.55, -0.37, -0.19, 0.0]}, "conductivity_mass_in_electron_masses": {"300 K": [2.7, 2.7, 2.7, 3.4], "600 K": [3.6, 3.6, 3.7, 4.2], "900 K": [4.8, 4.8, 4.9, 5.4]}, "seebeck_mass_in_electron_masses": {"300 K": [3.2, 3.2, 3.2, 3.6], "600 K": [3.5, 3.5, 3.5, 3.6], "900 K": [3.4, 3.4, 3.4, 3.4]}, "highest_power_factor_over_relaxation_time_1e10_W_per_m_K2_s": {"300 K": null, "600 K": 18, "900 K": 23}, "doping_at_that_power_factor_per_cm3": {"300 K": null, "600 K": 1e+21, "900 K": 1e+21}, "seebeck_coefficient_at_that_power_factor_microvolt_per_K": {"300 K": null, "600 K": 166, "900 K": 207}, "gap_of_these_bands_eV": 3.56}, "structure": {"cell": {"a": 13.548, "b": 5.57, "c": 4.8}, "sites": [["Mg", "4c", 0, 0.1825, 0.25], ["V", "8d", 0.1624, 0.3154, 0.7452], ["O", "8d", 0.0837, 0.1219, 0.6022], ["O", "8d", 0.0986, 0.401, 0.0476], ["O", "8d", 0.2464, 0.3617, 0.4021]], "relaxed_in": "r²SCAN", "starting_structure": "a calculated one from the Materials Project"}, "ground_state": {"method": "r²SCAN", "program": "dft", "energy_above_hull_meV_per_atom": 21, "magnetic_order": "none"}, "notes_on_the_results": {"notes": ["The bands are r²SCAN's, corrected by a fit to HSE06's own levels at 36 k-points. Near the edges the fit misses a point that is left out of it by about 5 meV, on average.", "The bands have a gap of 3.56 eV, against a gap of 2.49 eV in r²SCAN with spin–orbit coupling.", "The sums count the calculated bands' states within 1.2 eV of the band edges, with BoltzTraP2's limit on the Fermi function's argument (fd._FD_XMAX) set to 60. For the second set, our script finds the mean squared velocity at each energy in bins of 0.005 meV, on up to eight randomly shifted k-meshes.", "BoltzTraP2 interpolated the bands from 288 k-points that symmetry leaves distinct, and misses further points near the edges by about 1 meV. The crystal's lattice planes lie up to 13.5 Å apart, so each k-point near a band edge was put on a line of 16 across the zone, at right angles to those planes. As a check, the sums were repeated with lines of half as many, and with a Fourier series that is smoother from one line to the next, each time with other random shifts. That changes the given tables of Seebeck coefficients and conductivities by 5% or less, with a coefficient's size taken as at least 86 μV/K and at most 500. Any that it changes by over 5%, or doesn't give, is null, as is an axis's coefficient wherever its conductivity is. So is any mass or power factor that rests on one, or itself changes by over 10%, or whose best doping isn't settled.", "The highest power factor is sought among the dopings of 10¹⁷ to 10²¹ per cm³ that give the coefficient the carriers' own sign, and leave the Fermi level within 0.5 eV of the gap. At 600 and 900 K it is still rising at one of those limits.", "The remaining notes are on the crystal's structure and ground state.", "The crystal lies 21 meV per atom above another structure of this formula, one built by analogy with a form of NiV₂O₆, in space group C2/c.", "Another structure of this formula, a measured one (COD 1522587) in space group C2/m, lies 8 meV per atom below the crystal."]}, "run_times": {"this_property": ["r²SCAN+SOC single point with band energies, 11 runs (36 atoms, 24 k-points): from 17 s (bands at 4 k-points) to 2.5 min (bands at 47 k-points) on 16 vCPUs, summing to 12 min.", "Gaussian-process model of a hybrid's correction to the bands, 3 runs: 1 to 2 s each on 4 vCPUs (Intel Xeon), summing to 5 s.", "HSE06+SOC single point with band energies, 5 runs (36 atoms, 12 k-points, bands at 6 k-points, light settings): 2.2 to 4.5 min each on 32 vCPUs, summing to 15 min.", "BoltzTraP2, band interpolation and Boltzmann transport, 3 runs (36 atoms, 36 bands): from 29 s (159 irreducible k-points) to 38 s (288 irreducible k-points) on 4 vCPUs (AMD EPYC), summing to 1.7 min.", "Together these used 11 vCPU-hours."]}}